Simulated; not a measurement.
{"formula": "Ti4C3N", "space_group": "R-3m", "property": "electron–phonon coupling and superconductivity", "method": {"name": "Harmonic phonons and their coupling to the electrons by linear response in r²SCAN, without spin–orbit coupling, and then the isotropic Eliashberg equations, with an assumed μ* of 0.13, the conventional value (arXiv:cond-mat/9604124), which we take at the phonons' root mean square energy", "program": "dft", "known_error": "In our tests on 39 superconductors it gave 0.3 to 5.5 times the measured transition temperature, and typically 1.3 times, on 20 its λ was typically 1.5 times the value inferred from experiment, and a few metals that hardly superconduct, or don't, got transitions of up to 12 K."}, "notes": ["The mesh of phonons stands for a supercell 12 Å wide. The electrons' smearing of 0.4 eV, with which the phonons were calculated, can hide a weak charge-density wave. For the sums over the Fermi surface, the phonons and their coupling were interpolated onto a much denser mesh.", "With an eighth of the points on the mesh for the Fermi surface, λ comes out within 1%. The full mesh's density of states is within 3% of the converged one. The phonons' own mesh wasn't refined. At q = (0, 0, 1.5) and q = (0.5, 0, 0.5) in the reciprocal axes of the cell that is given, where a distortion would double the primitive cell, the phonons are merely interpolated, so an instability there could be missed.", "A transition temperature of zero means that none was found down to 0.1 K."], "caution": "Some of these results are doubtful; see the notes after them.", "structure": {"cell": {"a": 3.044, "c": 29.805}, "sites": [["Ti", "6c", 0, 0, 0.1241], ["Ti", "6c", 0, 0, 0.3746], ["C", "3a", 0, 0, 0], ["C", "6c", 0, 0, 0.2487], ["N", "3b", 0, 0, 0.5]], "relaxed_in": "r²SCAN", "starting_structure": "a calculated one from the Materials Project"}, "values": {"electron_phonon_coupling_lambda": 0.25, "lambda_by_the_element_that_moves": {"Ti": 0.14, "C": 0.08, "N": 0.03}, "three_lowest_branches_share_of_lambda_percent": 18, "most_strongly_coupled_share_of_the_zone_that_gives_half_of_lambda_percent": 39, "superconducting_temperature_K": 0.0, "superconducting_temperature_at_other_mu_star_K": {"0.10": 0, "0.16": 0}, "superconducting_temperature_anisotropic_K": 0.0, "sommerfeld_coefficient_with_phonon_enhancement_mJ_per_K2_per_mol_of_formula_units": 3.9, "states_of_both_spins_at_fermi_level_per_eV_per_atom": 0.16, "plasma_energy_eV": 4.4, "root_mean_square_fermi_speed_1e6_m_per_s": 0.67, "coupling_weighted_logarithmic_mean_phonon_energy_meV": 46, "coupling_weighted_root_mean_square_phonon_energy_meV": 55, "lambda_times_mean_square_phonon_energy_meV2": 770, "phonon_energy_below_which_half_of_lambda_lies_meV": 46, "highest_phonon_energy_meV": 92}, "ground_state": {"method": "r²SCAN", "program": "dft", "energy_above_hull_meV_per_atom": 6, "magnetic_order": "none"}, "notes_on_the_results": {"notes": ["The density of states is averaged over much less than 0.1 eV, and a mean over that range differs from it."]}, "run_times": {"this_property": ["r²SCAN single point (8 atoms, 128 k-points): 3 s on 4 vCPUs (AMD EPYC).", "r²SCAN single point (8 atoms, 1,024 k-points): 10 s on 16 vCPUs (Intel Xeon).", "r²SCAN relaxation (8 atoms, 432 k-points, 4 steps): 3 s on one H100 GPU.", "r²SCAN DFPT electron–phonon coupling with its ground state, Boltzmann resistivity and Eliashberg equations (8 atoms, 432 k-points, 16-point q-mesh, 8,192-point fine k- and q-mesh): 11 min on 60 vCPUs (AMD EPYC).", "Together these used 11 vCPU-hours and 3 s of an H100."]}}